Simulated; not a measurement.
{"formula": "Pu2Br2Cl3", "space_group": "C2/m", "property": "band gap", "method": {"name": "HSE06, without phonons or spin–orbit coupling", "program": "dft", "known_error": "We have no test on such magnets, and in our tests on four magnetic dioxides of actinides HSE06 missed the measured gap by 0.3 eV on average."}, "notes": ["Spin–orbit coupling, which is left out, splits a partly filled f shell, and may change this gap markedly.", "Coordinates of k are in the reciprocal axes of the conventional cell.", "The remaining notes are on the crystal's structure and ground state.", "A partly filled 5f shell has several states in r²SCAN, and a calculation can end in one that is up to 0.1 eV per atom above the lowest, with another gap and another ranking of the magnetic orders. In our tests, r²SCAN put plutonium's dihalides, Pu₂Cl₅ and Pu₂Br₅ 50 to 150 meV per atom below mixtures of the metal and the trihalide. That is doubtful, since a study of the phase diagram of Pu and PuCl₃ found no lower chloride (Los Alamos report LADC-5728).", "r²SCAN puts the filled 5f levels of plutonium too high and the empty ones too low, so the real gap may be much wider than r²SCAN's, as it was by 1.5 to 2 eV in our tests of three dioxides.", "r²SCAN+rVV10 can choose the wrong magnetic order, or give one to a crystal that really has none."], "caution": "The crystal's structure or ground state is in some doubt; see the notes after the results.", "values": {"band_gap_eV": 0.7, "gap_type": "direct", "valence_top_at": "zone-boundary point k = (0.5, 0.5, 0)", "conduction_bottom_at": "zone-boundary point k = (0.5, 0.5, 0)", "least_direct_gap_eV": 0.7, "band_gap_with_spin_orbit_eV": null}, "structure": {"cell": {"a": 11.024, "b": 4.336, "c": 7.934, "beta": 110.64}, "sites": [["Pu", "4i", 0.3433, 0, 0.7808], ["Br", "4i", 0.3496, 0, 0.1859], ["Cl", "2a", 0, 0, 0], ["Cl", "4i", 0.1302, 0, 0.4413]], "relaxed_in": "r²SCAN+rVV10", "starting_structure": "a calculated one from the Alexandria database"}, "ground_state": {"method": "r²SCAN+rVV10", "program": "dft", "energy_above_hull_meV_per_atom": 0, "band_gap_eV": 0.29, "band_gap_with_spin_orbit_eV": 0.23, "magnetic_order": "ferromagnetic"}, "notes_on_the_results": {"notes": ["Both edges belong to the majority spin.", "The valence bands are as high at the zone-boundary point k = (0.5, 0.5, −0.5), to within 0.01 eV.", "HSE06 with spin–orbit coupling isn't set up here for magnets. The change that the coupling makes in r²SCAN+rVV10 would leave a gap of 0.64 eV, but what it does to this partly filled shell there needn't hold in HSE06.", "The remaining notes are on the crystal's structure and ground state.", "The ground state's moments on plutonium are the spins alone, without the orbital moments that spin–orbit coupling brings. The real moments on plutonium, and their order, may be quite different, or they may vanish."]}, "run_times": {"this_property": ["HSE06 single point with band energies, 3 runs (7 atoms, 36 k-points, spin-polarised): from 4.1 min to 28 min (both of those: bands at 4 k-points) on 16 vCPUs (Intel Xeon), summing to 37 min.", "PBEsol+U single point, 2 runs (7 atoms, 16 k-points, spin-polarised): 22 to 40 s each on 4 vCPUs (Intel Xeon).", "PBEsol+U search for the lowest filling of the orbitals (7 atoms, 16 k-points, spin-polarised, light settings): 3.2 min on 4 vCPUs (Intel Xeon).", "Together these used 10 vCPU-hours."]}}